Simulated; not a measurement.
{"formula": "NiHg4", "space_group": "Im-3m", "property": "relaxed structure and formation energy", "method": {"name": "r²SCAN", "program": "our DFT code", "known_error": "On alloys and other crystals with few anions or none in our tests, it missed measured formation enthalpies by 0.05 eV per atom and volumes by 1.5% on average. Its competing phases and elements may have used one too. Put on one zero, their energies agreed within 0.13 meV per atom in nine of ten, but about one magnetic run in fifty ended in another state."}, "notes": ["A learned potential took the relaxation's first steps, and DFT finished it. No distortion of lower symmetry was looked for, except any that an order of spins or orbitals brings, so the crystal may be unstable against one.", "The values with spin–orbit coupling rest on a further run, with no atom moved. All the others leave it out. In our tests on six compounds, our DFT code and VASP differed by 0.01 eV per atom on average in the coupling's effect on the formation energy.", "The hull is built from a list of measured and predicted phases of these elements, in the same method. Most of those were relaxed by a learned potential and then loosely by DFT, which in a few left the potential's cell as it was.", "In our tests the cohesive energies of 22 transition metals missed by 0.4 eV per atom on average, and a compound carries its elements' errors in proportion.", "The states at the Fermi level are averaged over about 0.1 eV.", "Our list of phases has no other structure of this formula, so none was compared."], "structure": {"cell": {"a": 6.075}, "sites": [["Ni", "2a", 0, 0, 0], ["Hg", "8c", 0.25, 0.25, 0.25]], "relaxed_in": "r²SCAN", "before_relaxation": {"source": "a calculated one from the Materials Project", "space_group": "Im-3m", "cell": {"a": 6.094}, "sites": [["Ni", "2a", 0, 0, 0], ["Hg", "8c", 0.25, 0.25, 0.25]]}}, "values": {"formation_energy_eV_per_atom": -0.01, "energy_above_hull_meV_per_atom": 0, "cohesive_energy_eV_per_atom": 1.31, "band_gap_eV": 0.0, "states_at_fermi_level_per_eV_per_atom": 0.25, "unenhanced_sommerfeld_coefficient_mJ_per_K2_per_mol_of_atoms": 0.59, "density_g_per_cm3": 12.76, "volume_Å3_per_atom": 22.42, "magnetic_order": "none", "formation_energy_with_spin_orbit_eV_per_atom": -0.045, "band_gap_with_spin_orbit_eV": 0.0, "states_at_fermi_level_with_spin_orbit_per_eV_per_atom": 0.25, "dimensions_of_bonding": 3, "is_polar": false, "nearest_neighbours_Å": {"Ni–Hg": 2.63}, "neighbours": {"Ni": "8 Hg at 2.63 Å [cube]", "Hg": "2 Ni at 2.63 Å (180° apart) and 6 Hg at 3.04 Å"}, "lowest_mixture_of_other_formulas": [{"formula": "Hg", "share_of_atoms": 0.8}, {"formula": "Ni", "share_of_atoms": 0.2}]}, "measured": ["Measured: formation enthalpy -2.4 kcal/mol."], "notes_on_the_results": {"notes": ["The formation energy is relative to ferromagnetic fcc Ni and solid Hg.", "The relaxed crystal is itself among the listed phases, one from the Materials Project, and the Materials Project or the COD lists a sample in its space group.", "No lower state came from starting with parallel spins.", "Its electrons could fill whole bands, but these overlap the next by at least 0.82 eV."]}, "run_times": {"relaxation_and_ground_state": ["Our DFT code, r²SCAN single point, 5 runs (5 atoms): from 6 s (7×7×7 k-mesh, light settings) to 9 s (5×5×5 k-mesh, spin-polarised) on 4 vCPUs (AMD EPYC), summing to 38 s.", "Our DFT code, r²SCAN relaxation (5 atoms, 7×7×7 k-mesh, 5 steps): 8 s on 4 vCPUs (AMD EPYC).", "Our DFT code, r²SCAN single point with band energies (5 atoms, 8×8×8 k-mesh, bands at 96 k-points): 11 s on 4 vCPUs (AMD EPYC).", "Our DFT code, r²SCAN single point with density of states (5 atoms, 6×6×6 k-mesh, 12×12×12 k-mesh for the density of states): 9 s on 4 vCPUs (AMD EPYC).", "Our DFT code, r²SCAN+SOC single point with density of states (5 atoms, 6×6×6 k-mesh, 12×12×12 k-mesh for the density of states): 8 s on 16 vCPUs (AMD EPYC).", "Together these used 6.5 vCPU-minutes."]}}